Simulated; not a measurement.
{"formula": "La3Cu2In9", "space_group": "Immm", "property": "electric field gradients and quadrupole couplings", "method": {"name": "r²SCAN", "program": "dft", "known_error": "In our tests on 74 crystals, 83 quadrupole couplings of various elements lay typically 10% from the measured ones, and within 25% four times in five, though small ones can be far off."}, "notes": ["The gradients are for atoms at rest. Vzz is the tensor's principal value of largest size. A coupling is the size of eQVzz/h, for the isotope's tabulated quadrupole moment Q (Stone, IAEA, INDC(NDS)-0833, 2021). A site's number counts its element's sites in the structure's order.", "Spin–orbit coupling is left out, which can move the gradients at and beside In. In our tests it moved some heavy elements' by next to nothing, and Bi's in Bi₂Se₃ by over half."], "caution": "Some of these results are doubtful; see the notes after them.", "values": {"sites": {"La1": {"Vzz_1e21_V_per_m2": 3.57, "asymmetry": 0.59, "isotope": "139La", "quadrupole_coupling_size_MHz": 17.8, "highest_NQR_line_MHz": 3.68}, "La2": {"Vzz_1e21_V_per_m2": 5.48, "asymmetry": 0.76, "isotope": "139La", "quadrupole_coupling_size_MHz": 27.3, "highest_NQR_line_MHz": 5.5}, "Cu": {"Vzz_1e21_V_per_m2": -0.83, "asymmetry": 0.12, "Vzz_axis": "along b", "isotope": "63Cu", "quadrupole_coupling_size_MHz": 4.43, "highest_NQR_line_MHz": 2.22}, "In1": {"Vzz_1e21_V_per_m2": 9.34, "asymmetry": 0.9, "isotope": "115In", "quadrupole_coupling_size_MHz": 174, "highest_NQR_line_MHz": 27.1}, "In2": {"Vzz_1e21_V_per_m2": 8.58, "asymmetry": 0.41, "isotope": "115In", "quadrupole_coupling_size_MHz": 160, "highest_NQR_line_MHz": 26.3}, "In3": {"Vzz_1e21_V_per_m2": 5.75, "asymmetry": 0.06, "isotope": "115In", "quadrupole_coupling_size_MHz": 107, "highest_NQR_line_MHz": 17.9}}}, "structure": {"cell": {"a": 4.666, "b": 11.147, "c": 13.338}, "sites": [["La", "2a", 0, 0, 0], ["La", "4i", 0, 0, 0.3204], ["Cu", "4h", 0, 0.2143, 0.5], ["In", "2d", 0.5, 0, 0.5], ["In", "8l", 0, 0.2787, 0.1266], ["In", "8l", 0, 0.3705, 0.3417]], "relaxed_in": "r²SCAN", "starting_structure": "a guess, made by putting other elements into a known structure and scaling its cell"}, "ground_state": {"method": "r²SCAN", "program": "dft", "energy_above_hull_meV_per_atom": 62, "magnetic_order": "none"}, "notes_on_the_results": {"notes": ["By Löwdin's projections, Cu's d orbitals hold 9.75 electrons, and dxy + dx²−y² − (dxz + dyz)/2 − dz² is −0.02, with z along the axis of Vzz. These counts move charge from anions to cations, so they compare only between sites with like neighbours, and to about 0.03 electron. A positive imbalance makes Vzz more positive, but uneven p orbitals, which aren't counted, often outweigh it.", "At La1, La2, In1, In2 and In3, a coarser mesh of k-points may change the gradient by up to a quarter, or by 0.04 × 10²¹ V/m² where it is small.", "Where the asymmetry is near 1, Vzz's sign and axis say little."]}, "run_times": {"this_property": ["r²SCAN single point with electric field gradients, 2 runs (14 atoms): 8 s (288 k-points) and 21 s (576 k-points) on 16 vCPUs (AMD EPYC).", "r²SCAN single point (14 atoms, 288 k-points): 15 s on 16 vCPUs (AMD EPYC).", "Together these used 12 vCPU-minutes."]}}